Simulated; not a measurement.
{"formula": "YZr6Sn4", "space_group": "R-3m", "property": "optical response and colour of a metal", "method": {"name": "r²SCAN", "program": "dft", "known_error": "In our tests on 21 metals, its reflectance near 633 nm missed the measured one by 4 percentage points in the median, but by 19 to 28 in copper, TiN and AuAl₂, and in an earlier test by 38 in VN."}, "notes": ["The spectrum is that of independent particles, without local fields or spin–orbit coupling. The free electrons' damping isn't calculated, but taken as 0.1 eV. The transitions between bands are smeared by 0.1 eV, and their lifetimes, which would smooth peaks and dips, are left out.", "A reflectance is a flat surface's at normal incidence, and the colour is that of its mirror reflection in daylight. They and ε are means over polarisations. The film is free-standing and has that mean ε, and the sunlight is AM1.5G. The sphere is far smaller than the wavelength, and a value for a range is a mean over photon energy.", "The lowest plasmon is taken as the first energy at which ε₁ rises through zero with an ε₂ under 2, or under 5 if that zero is sharp. The strongest peak of energy loss can lie far higher. Over 8 eV ε₁ often grazes zero, so the plasmon can be many eV wide, and another zero could have counted. Its energy hasn't been tested against measurement."], "structure": {"cell": {"a": 6.119, "c": 23.942}, "sites": [["Y", "3a", 0, 0, 0], ["Zr", "18h", 0.1659, 0.8341, 0.4382], ["Sn", "6c", 0, 0, 0.1241], ["Sn", "6c", 0, 0, 0.3329]], "relaxed_in": "r²SCAN", "starting_structure": "a calculated one from the Open Quantum Materials Database"}, "values": {"unscreened_plasma_energy_of_free_electrons_eV": 3.1, "least_unscreened_plasma_energy_over_polarisations_eV": 1.9, "polarisation_of_plasmon_and_onset": "across c", "lowest_plasmon_eV": 15.71, "interband_onset_eV": null, "reflectance_percent": {"450 nm": 44, "550 nm": 47, "633 nm": 47, "650 nm": 48}, "permittivity_at_633_nm": {"ε1": 3.1, "ε2": 16}, "interband_ε2": {"0.5 eV": 84, "0.75 eV": 53, "1 eV": 27, "1.25 eV": 20, "1.5 eV": 16, "2 eV": 16, "3 eV": 13, "5 eV": 11}, "colour_CIELAB": {"L*": 74, "a*": 0, "b*": 3, "C*": 3}, "sunlight_absorbed_by_an_opaque_piece_percent": 46, "daylight_through_a_10_nm_film_percent": 29, "width_of_hyperbolic_range_eV": 0.0, "absorption_of_a_small_sphere_in_water_um2_per_um3": {"400 to 700 nm": 16, "700 to 1350 nm": 6.7}, "mean_interband_ε2_from_800_to_2500_nm": 36}, "ground_state": {"method": "r²SCAN", "program": "dft", "energy_above_hull_meV_per_atom": 82, "magnetic_order": "none"}, "notes_on_the_results": {"notes": ["The free electrons' plasma energy is 3.10 eV (3.6 across c and 1.9 along c). The plasmon is given for light polarised across c, where the crystal conducts best. That polarisation's ε₁ first rises through zero at 1.90 eV, but with an ε₂ of 14 that is too damped to count as a plasmon. The lowest zero that is sharp, or has little loss, is the plasmon at 15.71 eV.", "For light polarised across c, the ε₂ of the transitions between bands is already over 1 at 0.3 eV, the lowest energy that is looked at, so no onset is given. A clear window, in which it stays under 1 just above the plasmon, is looked for only where the plasmon lies under 5 eV.", "The absorption of a small sphere of it in water has no strong, clear peak between 0.5 and 5 eV, but rises to 49 μm² per μm³ by 5 eV. The sphere's plasmon needs ε₁ near −3.5 and a small ε₂.", "From 0.58 eV to 1.90 eV, ε₁ is negative for one polarisation and positive for another, and that is the widest of several such stretches. But to count as hyperbolic it has to be larger in size than ε₂ in both, and no such range is 0.05 eV wide. Within that stretch it comes nearest at 1.25 eV, where ε is −15 + 21i across c and 9.9 + 19i along c."]}, "run_times": {"this_property": ["r²SCAN single point with independent-particle optics (11 atoms, 245 k-points, 181 bands, k·p interpolation between the k-points): 83 s on 4 vCPUs (AMD EPYC)."]}}